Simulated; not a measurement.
{"formula": "CaAu2Zn6", "space_group": "P4/mmm", "property": "orbital make-up of the electronic states", "method": {"name": "r²SCAN, with Löwdin's projections of the states", "program": "our DFT code", "known_error": "In our tests on 61 crystals, our DFT code and VASP agreed within 0.05 eV on a centre and 1 point on a share nine times in ten, but another choice of orbitals often changes a share by 10 to 60% of itself, and typically moves a centre by 0.1 eV, or by 0.3 for an early metal's d and 0.7 for a metal's p."}, "notes": ["Our DFT code projects the states on free atoms' orbitals, made orthogonal by Löwdin's method, and our own script averages over energy, so counts and shares are approximate.", "A shell's centre is the mean energy of the middle 80% of its filled states, over all its element's atoms, and its marks are the means around their 10% and 90% points. Its count includes its share of the bonds, so a formally empty shell has one too.", "In our tests against measurement (in arXiv:1505.05245 and arXiv:2007.11150), r²SCAN put the d states of Zn and Cd 1.6 to 3.2 eV too high.", "Energies are from the Fermi level, and states are counted down to −12 eV, or −17 for Zn 3d. A shell may have gaps between its marks, so its centre is a mean and needn't be a level. Weight in a distant band can pull a mark far out, and the centre too.", "Densities of states are of both spins, and are converged to about 5%, except beside narrow peaks and in dips. Those at the Fermi level are averaged over about 0.1 eV, so beside a steep edge they take in its tail.", "The empty d shell of Ca is projected on for the shares, and not for the counts.", "The d shell of Ca is wide enough to take in part of the neighbours' states, so its weight at the Fermi level can be too high.", "These states are calculated without spin–orbit coupling, which would split Au 5d."], "caution": "Some of these results are doubtful; see the notes after them.", "values": {"filled_shells": {"Au 5d": {"electrons_per_atom": 9.8, "centre_eV": -4.93, "lower_mark_eV": -6.3, "upper_mark_eV": -3.8}, "Zn 3d": {"electrons_per_atom": 10.0, "centre_eV": -7.75, "lower_mark_eV": -8.4, "upper_mark_eV": -7.2}}, "states_at_the_fermi_level_per_eV_per_atom": 0.29, "mean_states_per_eV_per_atom_in_ranges_from_the_fermi_level": {"−1.5 to 0 eV": 0.31, "−0.3 to 0 eV": 0.29, "0 to 0.3 eV": 0.29, "0 to 1.5 eV": 0.29}, "shares_at_the_fermi_level_percent": {"Ca 3d": 13, "Au 5d": 5, "Zn 3d": 1, "the rest": 80}, "states_at_the_fermi_level_per_eV_per_atom_of_its_element": {"Ca 3d": 0.35, "Au 5d": 0.064, "Zn 3d": 0.006}}, "structure": {"cell": {"a": 4.017, "c": 9.639}, "sites": [["Ca", "1a", 0, 0, 0], ["Au", "2h", 0.5, 0.5, 0.1416], ["Zn", "1b", 0, 0, 0.5], ["Zn", "1d", 0.5, 0.5, 0.5], ["Zn", "4i", 0, 0.5, 0.3158]], "relaxed_in": "r²SCAN", "starting_structure": "a calculated one from the Alexandria database"}, "ground_state": {"method": "r²SCAN", "program": "our DFT code", "energy_above_hull_meV_per_atom": 62, "magnetic_order": "none"}, "notes_on_the_results": {"notes": ["Within 1.5 eV of the Fermi level the density of states, per eV and atom and averaged over about 0.1 eV, is highest (0.35) at −0.70 eV. Within 1.5 eV of the Fermi level it is lowest (0.26) at −1.40 eV.", "The rest of the states lies in shells that aren't named, such as most elements' outer s, or in no orbital, as between the atoms. At the Fermi level it is so large that the named shells are a poor description. Most metals' empty p shells aren't projected on, so their neighbours' counts and shares take in part of that weight."]}, "run_times": {"this_property": ["Our DFT code, r²SCAN single point with density of states, 2 runs (9 atoms, 324 k-points, 1,792-point k-mesh for the density of states): 15 to 16 s each on 16 vCPUs (AMD EPYC).", "Of these, the runs added for the analysis of the shells (methods run: r²SCAN) used 4.0 vCPU-minutes.", "Of these, the runs added for the analysis of the Fermi level (methods run: r²SCAN) used 4.3 vCPU-minutes.", "A calculation may also rest on runs that weren't added for it."]}}